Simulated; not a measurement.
{"formula": "Ga3AlO6", "space_group": "P-1", "property": "relaxed structure and formation energy", "method": {"name": "r²SCAN", "program": "dft", "known_error": "On oxides and halides in our tests, it missed measured formation enthalpies by 0.07 eV per atom and volumes by 1% on average. Its competing phases and elements may have used one too. Put on one zero, their energies agreed within 0.13 meV per atom in nine of ten, but about one magnetic run in fifty ended in another state."}, "notes": ["A learned potential took the relaxation's first steps, and DFT finished it. No distortion of lower symmetry was looked for, except any that an order of spins or orbitals brings, so the crystal may be unstable against one.", "The hull is built from a list of measured and predicted phases of these elements, in the same method. Most of those were relaxed by a learned potential and then loosely by DFT, which in a few left the potential's cell as it was.", "A label such as Ga1 counts that element's sites, in the structure's order.", "The formation energy is relative to α-Ga, fcc Al and O₂ molecules.", "Our list of phases has no other structure of this formula, so none was compared.", "The gap in r²SCAN is typically 20 to 30% too narrow, by our tests."], "values": {"formation_energy_eV_per_atom": -2.39, "energy_above_hull_meV_per_atom": 3, "cohesive_energy_eV_per_atom": 5.3, "band_gap_eV": 3.48, "gap_is_direct": false, "least_direct_gap_eV": 3.53, "density_g_per_cm3": 5.42, "volume_Å3_per_atom": 10.17, "magnetic_order": "none", "dimensions_of_bonding": 3, "is_polar": false, "nearest_neighbours_Å": {"Ga–O": 1.83, "Al–O": 1.87}, "neighbours": {"Ga1": "6 O at 1.92 to 2.09 Å [GaO₆ octahedron, angles 78 to 107°]", "Ga2 and Ga3": "4 O at 1.83 to 1.87 Å [GaO₄ tetrahedron, angles 105 to 121°]", "Al": "6 O at 1.87 to 2.00 Å [AlO₆ octahedron, angles 80 to 100°]", "O1": "3 Ga (1 at 1.87, 1 at 1.99 and 1 at 2.09 Å) and 1 Al at 2.00 Å", "O2": "3 Ga (2 at 1.83 and 1 at 1.92 Å)", "O3, O4 and O5": "2 Ga at 1.83 to 1.94 Å and 1 Al at 1.87 to 1.88 Å", "O6": "2 Ga at 1.86 and 2.09 Å and 2 Al at 1.94 and 2.00 Å"}, "shortest_distances_of_other_pairs_Å": {"Ga–Ga": 2.97, "Ga–Al": 2.99, "Al–Al": 3.01}, "lowest_mixture_of_other_formulas": [{"formula": "Ga2O3", "space_group": "C2/m", "share_of_atoms": 0.75, "formation_energy_eV_per_atom": -2.087, "structure_is_from": "the Materials Project"}, {"formula": "Al2O3", "space_group": "R-3c", "share_of_atoms": 0.25, "formation_energy_eV_per_atom": -3.308, "structure_is_from": "the Materials Project"}], "energy_above_that_mixture_meV_per_atom": 3}, "measured": ["Measured on Al0.5Ga1.5O3 (alloy, monoclinic beta, C2/m): band gap 5.15 eV (film, XPS energy loss onset)."], "structure": {"cell": {"a": 6.001, "b": 6.244, "c": 6.498, "alpha": 71.31, "beta": 62.51, "gamma": 76.06}, "sites": [["Ga", "2i", 0.0764, 0.3186, 0.1892], ["Ga", "2i", 0.1054, 0.1787, 0.7049], ["Ga", "2i", 0.401, 0.8149, 0.2957], ["Al", "2i", 0.4206, 0.6808, 0.8207], ["O", "2i", 0.0618, 0.6551, 0.0613], ["O", "2i", 0.1294, 0.9929, 0.248], ["O", "2i", 0.2335, 0.3286, 0.3884], ["O", "2i", 0.2851, 0.6709, 0.6145], ["O", "2i", 0.3706, 0.998, 0.7633], ["O", "2i", 0.4497, 0.352, 0.9365]], "relaxed_in": "r²SCAN", "before_relaxation": {"source": "an ordered model of a disordered alloy, made by putting other elements into a structure from the Materials Project or the Crystallography Open Database and relaxing it with the learned potential PET-OMat", "space_group": "P-1", "cell": {"a": 6.089, "b": 6.333, "c": 6.577, "alpha": 71.43, "beta": 62.46, "gamma": 76.09}, "sites": [["Ga", "2i", 0.0763, 0.3183, 0.1901], ["Ga", "2i", 0.1063, 0.1772, 0.7047], ["Ga", "2i", 0.4011, 0.816, 0.2959], ["Al", "2i", 0.4201, 0.6807, 0.8214], ["O", "2i", 0.0627, 0.6545, 0.0619], ["O", "2i", 0.1296, 0.9924, 0.2478], ["O", "2i", 0.2355, 0.3274, 0.3881], ["O", "2i", 0.2855, 0.6722, 0.615], ["O", "2i", 0.3703, 0.997, 0.7646], ["O", "2i", 0.4508, 0.3536, 0.9353]]}}, "notes_on_the_results": {"notes": ["Through its 6 O, Ga1 shares edges with 1 Ga and 3 Al, and corners with 7 Ga (Ga–O–Ga 115 to 125°). Through its 4 O, Ga2 shares corners with 6 Ga (Ga–O–Ga 108 to 123°) and 3 Al. Through its 4 O, Ga3 shares corners with 5 Ga (Ga–O–Ga 108 to 125°) and 4 Al. Through its 6 O, Al shares edges with 3 Ga and 1 Al, and corners with 7 Ga.", "No moments survive from a start with parallel spins.", "The band gap is indirect, from a point near k = (0.14, 0.52, 0.58) to Γ. The least direct gap lies at Γ. Here k is in the reciprocal axes of the conventional cell."]}, "run_times": {"relaxation_and_ground_state": ["The learned potential PET-MAD, first guess at the structure, which DFT may not use (20 atoms): 13 s on 4 vCPUs (Intel Xeon).", "r²SCAN single point, 2 runs (20 atoms): 18 s (48 k-points, spin-polarised) and 37 s (210 k-points) on 4 vCPUs (Intel Xeon).", "r²SCAN relaxation (20 atoms, 48 k-points, 5 steps): 14 s on 16 vCPUs (AMD EPYC).", "r²SCAN single point with band energies, 2 runs (20 atoms, 48 k-points): 14 s (bands at 30 k-points) and 23 s (bands at 197 k-points) on 4 vCPUs.", "Together these used 11 vCPU-minutes."]}}